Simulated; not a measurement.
{"formula": "CdSe", "space_group": "P6_3mc", "property": "a dopant's or impurity's charge states, levels and formation energy", "of": {"defect": "Ir on Cd's site"}, "series": ["Guests on Cd's site in CdSe (P6_3mc)", "Ir on Cd's site in different crystals"], "results": {"r²SCAN+rVV10": {"method": {"name": "r²SCAN+rVV10 supercell at one k-point, searched from several starting structures in PBEsol, corrected for its size, and set against HSE06's band edges, with the energies of the states that are stable or nearly so from a larger supercell of 96 atoms at four k-points", "program": "VASP 6.6.1 for the supercells and the alignment of the band edges, and our DFT code for the host's permittivities, gap in HSE06 and competing phases, with our own scripts for the search, the relaxations and the size correction", "known_error": "As it's run here, against 33 measured levels of 4d and 5d metals on a site (21 in Si or Ge), this method was 0.18 eV off on average, or 14% of the gap (35% at worst), and mostly too high, where guessing mid-gap is 26% off. Any that it didn't find in the gap (5) count as at its edge. That passed our mark. The tests of the method as it's run here weren't blind: the calculation, and our rules for which values count, were refined after results on those cases had been seen, though nothing was fitted to them. Formation energies were checked only for 8 interstitial 3d metals in Si, and were 0.43 eV (16%) from measured ones on average, and mostly too low.", "formation_energies": "They are VASP's, all raised by 0.10 eV, which is our DFT code's difference from it on single points at a charge of 0, each with its own elements. That is because VASP's PAW files here are lighter."}, "values": {"host_band_gap_in_HSE06_eV": 1.58, "stable_charges": [2, 1, 0], "transition_levels": [{"charges": "+2/+1", "above_valence_band_eV": 0.29, "below_conduction_band_eV": 1.3}, {"charges": "+1/0", "above_valence_band_eV": 0.78, "below_conduction_band_eV": 0.81}], "formation_energy_with_fermi_level_at_valence_band_top_eV": {"+3": 1.79, "+2": 1.71, "+1": 2.0, "0": 2.77, "-1": 4.71}, "formation_energy_with_fermi_level_in_mid_gap_eV": 2.77, "growth_for_these_energies": {"favours_the_defect": "most", "chemical_potentials_from_elements_at_0_K_eV": {"Ir": 0.0, "Cd": -0.83}, "in_equilibrium_with": ["elemental Ir", "solid IrSe₂ from the Materials Project"]}, "unpaired_electrons": {"+2": 1, "+1": null, "0": 3}, "capture_of_a_carrier": {"check_of_the_relaxation_energy": {"method": "r²SCAN+rVV10 in VASP, on its own structures, corrected for each cell's size", "in_the_first_supercell_at_one_k_point_eV": 0.28, "in_96_atoms_with_four_k_points_eV": 0.3}, "charge_before": 1, "captures": "electron", "zero_phonon_line_eV": 0.81, "relaxation_energy_eV": 0.28, "mean_phonon_energy_meV": 20, "huang_rhys_factor": 14.2, "classical_barrier_to_nonradiative_capture_eV": 0.25, "emission_peak_if_radiative_eV": 0.53, "emission_width_at_300_K_eV": 0.29}}, "bader_charges": {"method": "Bader's partition of r²SCAN+rVV10's density in our DFT code, on VASP's structures and spins, in units of e. They are usually much smaller than formal charges.", "by_the_cell's_charge": {"+2": {"guest": 0.32, "atom_that_it_replaces": 0.82, "nearest_neighbours": [{"element": "Se", "count": 4, "mean_charge": -0.5, "in_the_perfect_crystal": -0.82}]}, "+1": {"guest": 0.31, "atom_that_it_replaces": 0.82, "nearest_neighbours": [{"element": "Se", "count": 4, "mean_charge": -0.59, "in_the_perfect_crystal": -0.82}]}, "0": {"guest": 0.27, "atom_that_it_replaces": 0.82, "nearest_neighbours": [{"element": "Se", "count": 4, "mean_charge": -0.67, "in_the_perfect_crystal": -0.82}]}}}, "second_code": {"method": "Our DFT code repeated the stable states in r²SCAN+rVV10 as single points on VASP's structures and spins, with its own PAW files and its own energies of the elements. It then searched each for a lower electronic state, with the spin free and the atoms held. The structures, the band edges, any change in a larger supercell and any hydrogen-like estimate are taken from the first calculation, so those aren't checked.", "levels_above_valence_band": {"(+2/+1)": {"VASP_eV": 0.29, "dft_eV": 0.3, "difference_as_percent_of_the_gap": 0.9}, "(+1/0)": {"VASP_eV": 0.78, "dft_eV": 0.78, "difference_as_percent_of_the_gap": 0.3}}, "formation_energy_from_the_elements_in_mid_gap": {"VASP_eV": 3.5, "dft_eV": 3.61, "difference_as_percent": 2.9}, "search_by_charge": {"+2": "It found no state more than 0.05 eV lower.", "+1": "It found no state more than 0.05 eV lower.", "0": "It found no state more than 0.05 eV lower."}}}, "HSE06": {"method": {"name": "HSE06 supercell at one k-point, with the atoms relaxed from where r²SCAN+rVV10 left them after a search in PBEsol, and corrected for its size, with r²SCAN+rVV10's changes of energy in a larger supercell of 96 atoms at four k-points", "program": "Our DFT code, after the semilocal runs in VASP 6.6.1, with our own scripts for the search, the relaxations and the size correction", "known_error": "As it's run here, against 33 measured levels of 4d and 5d metals on a site (21 in Si or Ge), this method was 0.12 eV off on average, or 10% of the gap (32% at worst), and mostly too high, where guessing mid-gap is 26% off. Any that it didn't find in the gap (6) count as at its edge. That passed our mark. The tests of the method as it's run here weren't blind: the calculation, and our rules for which values count, were refined after results on those cases had been seen, though nothing was fitted to them."}, "values": {"host_band_gap_eV": 1.58, "stable_charges": [2, 1, 0], "transition_levels": [{"charges": "+2/+1", "above_valence_band_eV": 0.18, "below_conduction_band_eV": 1.4}, {"charges": "+1/0", "above_valence_band_eV": 0.67, "below_conduction_band_eV": 0.91}]}}, "DD-RSH-CAM": {"method": {"name": "DD-RSH-CAM supercell at one k-point, with the atoms relaxed from where r²SCAN+rVV10 left them after a search in PBEsol, and corrected for its size, with r²SCAN+rVV10's changes of energy in a larger supercell of 96 atoms at four k-points", "program": "Our DFT code, after the semilocal runs in VASP 6.6.1, with our own scripts for the search, the relaxations and the size correction", "known_error": "As it's run here, against 31 measured levels of 4d and 5d metals on a site (21 in Si or Ge), this method was 0.17 eV off on average, or 13% of the gap (32% at worst), and mostly too high, where guessing mid-gap is 25% off. Any that it didn't find in the gap (6) count as at its edge. That passed our mark. It gave no value for 2 more. The tests of the method as it's run here weren't blind: the calculation, and our rules for which values count, were refined after results on those cases had been seen, though nothing was fitted to them."}, "values": {"host_band_gap_eV": 2.1, "stable_charges": [2, 1, 0], "transition_levels": [{"charges": "+2/+1", "above_valence_band_eV": 0.28, "below_conduction_band_eV": 1.82}, {"charges": "+1/0", "above_valence_band_eV": 0.72, "below_conduction_band_eV": 1.39}], "capture_of_a_carrier": {"check_of_the_relaxation_energy": {"method": "r²SCAN+rVV10 in VASP, on its own structures, corrected for each cell's size", "in_the_first_supercell_at_one_k_point_eV": 0.28, "in_96_atoms_with_four_k_points_eV": 0.3}, "charge_before": 1, "captures": "electron", "zero_phonon_line_eV": 1.39, "relaxation_energy_eV": 0.42, "mean_phonon_energy_meV": 22, "huang_rhys_factor": 19.5, "classical_barrier_to_nonradiative_capture_eV": 0.55, "emission_peak_if_radiative_eV": 0.97, "emission_width_at_300_K_eV": 0.36}}}}, "formation_energy_from_the_elements_in_mid_gap": {"about": "The guest comes from its element at 0 K, and any atom that it replaces returns to its own, so no compound limits their chemical potentials. The Fermi level is in the middle of HSE06's gap, and each method has its own lowest charge there. The elements have r²SCAN's structures and magnetic orders in each method, but for weak moments and moves worth under 0.05 eV, and any change that r²SCAN found in a larger supercell is added in each. Unless it's noted otherwise, the r²SCAN and rev-vdW-DF2 values are VASP's, shifted by our DFT code's difference from it on single points in r²SCAN. The HSE06 value comes from the same code and supercells as its levels, with no dispersion forces. The rev-vdW-DF2 value comes from single points in VASP on r²SCAN's structures and spins, at each charge within 0.5 eV of the lowest in r²SCAN. HSE06's and rev-vdW-DF2's formation energies haven't been checked against measurements. The charge in mid-gap is 0 in r²SCAN+rVV10, 0 in HSE06, +1 in rev-vdW-DF2. HSE06's value rests on elemental Ir, and a hybrid is poorly suited to a metal with partly filled d bands.", "r²SCAN+rVV10": {"program": "VASP, shifted towards our DFT code", "charge": 0, "energy_eV": 3.61}, "HSE06": {"program": "our DFT code", "charge": 0, "energy_eV": 3.15, "by_charge_with_fermi_level_at_valence_band_top_eV": {"+2": 2.29, "+1": 2.48, "0": 3.15}}, "rev-vdW-DF2": {"program": "VASP, shifted towards our DFT code", "charge": 1, "energy_eV": 3.39}, "agreement": {"on_the_sign": "they agree", "spread_eV": 0.46, "spread_as_percent_of_the_mean_size": 14}}, "explaining_quantities": {"about": "These are for the first supercell, and the charges that came out stable, except those whose energy is only an estimate. Each functional relaxes from the last one's structure, and stops once it's predicted to gain under 8 meV more (16 in r²SCAN, after its first step), so distances may be a few hundredths of an Å off its own minimum, or still the last one's. One k-point can split bonds that should be equal, by as much as 6% for a soft centre in a narrow gap, and so a splitting of that size doesn't show a real distortion. A guest's move off its site may be false too. Orbitals are Kohn–Sham ones at the supercell's one k-point, which misses the band edges, and count from that functional's own valence-band top with no correction for the cell's charge, so they aren't transition levels. The nearest atoms needn't all be bonded.", "host_band_edges_on_r²SCAN+rVV10's_structure_with_the_mean_potentials_aligned": {"r²SCAN+rVV10": {"valence_band_top_eV": 0.0, "conduction_band_bottom_eV": 1.07}, "HSE06": {"valence_band_top_eV": -0.29, "conduction_band_bottom_eV": 1.3}}, "host_static_permittivity_in_r²SCAN_principal_values": [9.4, 9.4, 9.9], "r²SCAN+rVV10": {"moments_and_shares": "within VASP's atomic spheres", "nearest_atoms_of_the_replaced_atom_Å": {"Se": [2.64, 2.64, 2.64, 2.65]}, "by_charge": {"+2": {"no_atom_moved_in_this_functional": true, "nearest_atoms_Å": {"Se": [2.38, 2.38, 2.38, 2.39]}, "guest_off_its_site_Å": 0.07, "largest_move_of_a_host_atom_Å": 0.31, "the_cell's_moment_μB": 1, "moment_on_the_guest_μB": 0.51, "highest_filled_orbital": {"eV": 0.12, "percent_on_the_guest": 44}, "lowest_empty_orbital": {"eV": 0.62, "percent_on_the_guest": 49}}, "+1": {"is_settled": false, "nearest_atoms_Å": {"Se": [2.43, 2.43, 2.45, 2.45]}, "guest_off_its_site_Å": 0.03, "largest_move_of_a_host_atom_Å": 0.26, "the_cell's_moment_μB": 2, "moment_on_the_guest_μB": 1.12, "highest_filled_orbital": {"eV": 0.35, "percent_on_the_guest": 43}, "lowest_empty_orbital": {"eV": 0.8, "percent_on_the_guest": 51}}, "0": {"nearest_atoms_Å": {"Se": [2.49, 2.49, 2.49, 2.5]}, "guest_off_its_site_Å": 0.02, "largest_move_of_a_host_atom_Å": 0.17, "the_cell's_moment_μB": 3, "moment_on_the_guest_μB": 1.77, "highest_filled_orbital": {"eV": 0.56, "percent_on_the_guest": 46}, "lowest_empty_orbital": {"eV": 1.61, "percent_on_the_guest": 58}}}}, "HSE06": {"moments_and_shares": "Hirshfeld's and Voronoi's, in our DFT code", "nearest_atoms_of_the_replaced_atom_Å": {"Se": [2.64, 2.64, 2.64, 2.65]}, "by_charge": {"+2": {"nearest_atoms_Å": {"Se": [2.38, 2.38, 2.39, 2.4]}, "guest_off_its_site_Å": 0.09, "largest_move_of_a_host_atom_Å": 0.33, "the_cell's_moment_μB": 1, "moment_on_the_guest_μB": 0.54, "highest_filled_orbital": {"eV": -0.01, "percent_on_the_guest": 28}, "lowest_empty_orbital": {"eV": 1.15, "percent_on_the_guest": 39}}, "+1": {"no_atom_moved_in_this_functional": true, "nearest_atoms_Å": {"Se": [2.43, 2.43, 2.45, 2.45]}, "guest_off_its_site_Å": 0.03, "largest_move_of_a_host_atom_Å": 0.26, "the_cell's_moment_μB": 2, "moment_on_the_guest_μB": 1.22, "highest_filled_orbital": {"eV": 0.22, "percent_on_the_guest": 26}, "lowest_empty_orbital": {"eV": 1.3, "percent_on_the_guest": 40}}, "0": {"no_atom_moved_in_this_functional": true, "nearest_atoms_Å": {"Se": [2.49, 2.49, 2.49, 2.5]}, "guest_off_its_site_Å": 0.02, "largest_move_of_a_host_atom_Å": 0.17, "the_cell's_moment_μB": 3, "moment_on_the_guest_μB": 1.94, "highest_filled_orbital": {"eV": 0.46, "percent_on_the_guest": 30}, "lowest_empty_orbital": {"eV": 2.27, "percent_on_the_guest": 36}}}}, "DD-RSH-CAM": {"moments_and_shares": "Hirshfeld's and Voronoi's, in our DFT code", "nearest_atoms_of_the_replaced_atom_Å": {"Se": [2.64, 2.64, 2.64, 2.65]}, "by_charge": {"+2": {"nearest_atoms_Å": {"Se": [2.37, 2.37, 2.38, 2.39]}, "guest_off_its_site_Å": 0.1, "largest_move_of_a_host_atom_Å": 0.35, "the_cell's_moment_μB": 1, "moment_on_the_guest_μB": 0.59, "highest_filled_orbital": {"eV": -0.11, "percent_on_the_guest": 23}, "lowest_empty_orbital": {"eV": 1.56, "percent_on_the_guest": 38}}, "+1": {"nearest_atoms_Å": {"Se": [2.41, 2.42, 2.44, 2.45]}, "guest_off_its_site_Å": 0.03, "largest_move_of_a_host_atom_Å": 0.28, "the_cell's_moment_μB": 2, "moment_on_the_guest_μB": 1.32, "highest_filled_orbital": {"eV": 0.13, "percent_on_the_guest": 21}, "lowest_empty_orbital": {"eV": 1.7, "percent_on_the_guest": 38}}, "0": {"nearest_atoms_Å": {"Se": [2.51, 2.51, 2.51, 2.52]}, "guest_off_its_site_Å": 0.02, "largest_move_of_a_host_atom_Å": 0.14, "the_cell's_moment_μB": 3, "moment_on_the_guest_μB": 2.09, "highest_filled_orbital": {"eV": 0.28, "percent_on_the_guest": 22}, "lowest_empty_orbital": {"eV": 2.91, "percent_on_the_guest": 31}}}}}, "structure": {"host": {"relaxed_in": "r²SCAN+rVV10", "relaxed_by": "our DFT code", "cell": {"a": 4.316, "c": 7.043}, "sites": [["Cd", "2b", "1/3", "2/3", 0], ["Se", "2b", "1/3", "2/3", 0.3757]], "starting_structure": "a measured one from the Crystallography Open Database"}, "defect_in_r²SCAN+rVV10": {"supercell_vectors_Å": [[8.633, 0.0, -7.043], [-4.316, 7.476, -7.043], [4.316, 7.476, 7.043]], "the_16_nearest_atoms_from_the_guest_by_charge_Å": {"+2": [["Se", -0.06, 0.04, 2.38], ["Se", -1.95, -1.15, -0.74], ["Se", -0.1, 2.29, -0.66], ["Se", 1.89, -1.27, -0.75], ["Cd", -0.05, 2.43, -3.42], ["Cd", 4.25, -0.03, 0.01], ["Cd", 2.07, -1.3, -3.51], ["Cd", 2.13, -1.27, 3.49], ["Cd", -2.15, -1.23, -3.5], ["Cd", 2.15, 3.71, 0.12], ["Cd", -4.33, 0.0, 0.11], ["Cd", -0.08, 2.54, 3.51], ["Cd", -2.22, -1.29, 3.52], ["Cd", -2.16, -3.8, 0.01], ["Se", -0.02, -0.01, -4.39], ["Cd", 2.11, -3.89, 0.1]], "+1, not settled": [["Se", -1.95, -1.08, -0.95], ["Se", -0.1, 2.31, -0.77], ["Se", 1.97, -1.24, -0.77], ["Se", 0.13, 0.08, 2.45], ["Cd", -2.08, -1.19, 3.45], ["Cd", -2.09, -3.67, -0.07], ["Cd", 2.13, 3.68, 0.02], ["Cd", -4.26, 0.03, 0.01], ["Cd", 0.01, 2.46, -3.48], ["Cd", 2.15, -1.24, -3.48], ["Cd", 4.28, 0.0, -0.02], ["Cd", 2.23, -1.23, 3.49], ["Cd", 0.01, 2.56, 3.5], ["Cd", 2.16, -3.8, 0.04], ["Cd", -2.11, -1.19, -3.65], ["Cd", -2.24, 3.76, -0.01]], "0": [["Se", 2.04, -1.16, -0.82], ["Se", -2.04, -1.17, -0.83], ["Se", 0.02, 2.35, -0.83], ["Se", 0.02, 0.01, 2.5], ["Cd", -2.11, -1.21, -3.5], ["Cd", -2.11, -1.22, 3.49], ["Cd", 2.15, -3.69, 0.01], ["Cd", -2.13, 3.71, -0.03], ["Cd", -4.28, 0.0, 0.01], ["Cd", -2.13, -3.71, -0.03], ["Cd", 2.16, -1.22, -3.48], ["Cd", 0.02, 2.48, 3.49], ["Cd", 2.17, -1.22, 3.49], ["Cd", 0.03, 2.49, -3.49], ["Cd", 2.15, 3.71, 0.01], ["Cd", 4.3, 0.01, -0.02]]}}}, "notes": {"on all the methods": ["Charges from +3 to −3 were calculated, in a supercell of 48 atoms whose images lie 11.1 Å apart. There, at one mean-value k-point, away from Γ, VASP relaxed 72 defect structures with PBEsol, and then, with r²SCAN+rVV10, the best at each charge that the defect held. A relaxation stops, often at its first step in the second functional, once it is predicted to gain under 4 meV more in the first or 8 meV in the second (16 after its first step), and that gain is counted. One that runs out of steps may have up to 50 meV left. The size correction (after Kumagai and Oba) uses a static permittivity of 9.4 to 10.0 by axis. Of the structures in PBEsol, 28 began from random distortions, at charges of +3, +2, +1, 0 and −1. Where PBEsol left other forms near the best there, the lowest few were relaxed in r²SCAN+rVV10 too. Last, three in PBEsol began from the best structure of a nearby charge. That stage, with its finds carried to nearby charges, lowered the first supercell's own state by 0.05 eV at −1.", "Only the nearest neighbours are listed, so longer bonds may be left out.", "Every value leaves out spin–orbit coupling, which in r²SCAN+rVV10 narrows the host's gap by 0.12 eV (11%). It is strong in the 5d shell of Ir, so any level or spin that involves that shell is less sure.", "The host was relaxed with its symmetry kept. On a coarser k-mesh that both codes took, VASP's gap with the supercell's PAW files differs from our DFT code's in HSE06 by −0.005 eV (−0.3%), and in DD-RSH-CAM by +0.011 eV (+0.5%).", "DD-RSH-CAM's share of exact exchange comes from the electronic permittivity in r²SCAN, and wasn't made self-consistent. Fitted to the screening in the random-phase approximation on r²SCAN's bands, its inverse range is 1.19 Å⁻¹.", "The search can still miss a lower structure. In 91 settled defects of a random sample, twelve further random starting structures at each charge that they held lowered the least energy at some Fermi level by over 0.1 eV in 11, in r²SCAN's first supercell. The median of those falls was 0.4 eV (17% of the gap), and the largest 1.9 eV. Counting unstable charges too, 27 of 424 states fell by over 0.1 eV. This record's values include no such further random structures.", "At a charge of −1, the stage with random starts replaced the search's earlier state, for a gain of under 0.5 eV. That earlier state didn't go on to any larger supercell or hybrid, where it could be the lower. ", "To scale any error here, 0.1 eV is 6.3% of this crystal's gap in HSE06. The tests and other runs of ours that the methods' notes cite mostly used earlier builds of the programs."], "on r²SCAN+rVV10": ["Aligned by the mean electrostatic potential, HSE06's valence-band top lies 0.29 eV below r²SCAN+rVV10's, and its conduction-band bottom 0.22 eV above r²SCAN+rVV10's, whose gap is 1.07 eV with the supercell's settings. Unless it is said below, a deep level stays put while those edges move, so its depth changes by that edge's shift.", "With r²SCAN+rVV10, VASP also relaxed the states that are stable or nearly so in a larger supercell, of 96 atoms whose images lie 14.1 Å apart, and corrected them likewise. That changed their energies by +0.03 eV at +3, +0.10 eV at +2, +0.04 eV at +1 and 0.00 eV at 0. In that cell they and the perfect crystal were last relaxed with four k-points in place of one, which by itself changed their energies by up to 0.04 eV. The results include those changes, while the structures and the relaxation that follows a capture are the first cell's. Any other charge takes the change of the nearest one that was repeated. Counting from the valence-band top, the first cell alone gave (+2/+1) at 0.35 eV; (+1/0) at 0.82 eV.", "No negative state was found to be stable in the gap (though the crossing (0/−1) lies only 0.35 eV inside the conduction band).", "At a charge of +1, with two unpaired electrons and 73% of the atoms' spin on one Ir, it has 4 Se at 2.43 to 2.45 Å, where Cd had 4 Se at 2.64 Å. At a charge of 0, with three unpaired electrons and 76% of the atoms' spin on one Ir, it has 4 Se at 2.49 Å, where Cd had 4 Se at 2.64 Å. At a charge of +2, with one unpaired electron and 67% of the atoms' spin on one Ir, it has 4 Se at 2.38 Å, where Cd had 4 Se at 2.64 Å.", "At a charge of +1 the defect can capture an electron from the conduction-band bottom, which frees 0.81 eV. The atoms then move, by 4.2 amu^½ Å in mass-weighted distance, and give 0.28 eV to phonons, so the emission peaks at 0.53 eV. Of that relaxation, 0.08 eV is the correction for the cell's size, mostly for the ions' polarisation beyond it. The motion and its forces are only those within the cell. By the forces that set off that motion, the phonons' mean energy is 20 meV, and so the Huang–Rhys factor is 14. That makes the band 0.18 eV wide at half its height in the cold, and 0.29 eV at 300 K. The two states' parabolas cross 0.25 eV up, which is the classical barrier to capture without light. Any error in HSE06's gap passes into these energies. Stiff modes rule the phonons' mean energy, so the Huang–Rhys factor is a lower bound. This isn't the light of a transition within Ir's own d or f shells, which wasn't calculated. In our tests of an earlier version of this method in GaN, emission peaks were 0.15 to 0.9 eV too low, or 4 to 26% of its gap.", "Where Ir has a partly filled d or f shell, its levels are less sure, since r²SCAN misplaces such a shell. The spin isn't settled, since in the first supercell, with no unpaired electrons the charge of +1 lies only about 0.12 eV higher than with two. That near the valence-band top, and at so high a charge, (+2/+1) may not lie in the gap at all, given the error of the correction for the cell's size.", "With the Fermi level at the valence-band top, the formation energy is 7.24 eV at a charge of −2 and 10.06 eV at −3. By these runs those charges are never stable, and in a larger cell the defect may not keep them.", "At a charge of +3, where it isn't stable, the last carriers may be the band's own, which only so small a cell holds near the defect. The level (+2/+1) lies inside r²SCAN's own valence band, and would leave the gap if it moved with that edge to HSE06's.", "The chemical potentials rest on energies at 0 K in r²SCAN+rVV10, by our DFT code, of the elements, the host and any competing phases, each relaxed within its symmetry and searched for lower magnetic states in small cells. Those phases were picked from lists of known and predicted crystals by earlier calculations and learned potentials' estimates, so one may have been missed. Unmeasured cells that seem to be only the host with a little of the guest weren't counted."], "on HSE06": ["Our DFT code then relaxed the perfect cell and nine of the defect's structures in HSE06, on the same lattice but without dispersion forces. The perfect cell's atoms hardly moved. The valence-band top and the gap of 1.58 eV are HSE06's by our DFT code for the crystal's own cell, whose atoms were relaxed likewise, but on a k-mesh and with its symmetry kept. That hardly changed the gap.", "At each structure's end our DFT code searched for a lower electronic state, with the net spin free. The atoms were held in that search, so it can miss a state that is lower only once they have moved. For the states that count it found none more than 0.03 eV lower.", "With r²SCAN+rVV10, VASP also relaxed the states that are stable or nearly so in a larger supercell, of 96 atoms whose images lie 14.1 Å apart, and corrected them likewise. That changed their energies by +0.03 eV at +3, +0.10 eV at +2, +0.04 eV at +1 and 0.00 eV at 0. In that cell they and the perfect crystal were last relaxed with four k-points in place of one, which by itself changed their energies by up to 0.04 eV. HSE06 wasn't run in that cell, and its energies at those charges are given the same changes. Any other charge takes the change of the nearest one that was repeated.", "As the Fermi level rises through the gap, the defect's charge goes from +2 to +1, then 0. (+2/+1) lies 0.18 eV above the valence-band top and 1.40 eV below the conduction-band bottom. (+1/0) lies 0.67 eV above the valence-band top and 0.91 eV below the conduction-band bottom. No negative state was found to be stable in the gap (though the crossing (0/−1) lies only 0.47 eV inside the conduction band).", "Counting from the valence-band top, the study from r²SCAN+rVV10's energies, in the same gap, has (+2/+1) at 0.29 eV; (+1/0) at 0.77 eV.", "At a charge of +1, with two unpaired electrons and 61% of the atoms' spin on one Ir, it has 4 Se at 2.43 to 2.45 Å, where Cd had 4 Se at 2.64 Å. At a charge of +2, with one unpaired electron and 53% of the atoms' spin on one Ir, it has 4 Se at 2.39 Å, where Cd had 4 Se at 2.64 Å. At a charge of 0, with three unpaired electrons and 65% of the atoms' spin on one Ir, it has 4 Se at 2.49 Å, where Cd had 4 Se at 2.64 Å.", "The defect's own relaxation in HSE06 gained 0.04 eV at +3, 0.01 eV at +2, 0.00 eV at +1, 0.00 eV at 0, 0.02 eV at −1, 0.06 eV at −2 and 0.03 eV at −3.", "At a charge of +1 the defect can capture an electron from the conduction-band bottom, which frees 0.91 eV. The atoms then move, by 4.2 amu^½ Å in mass-weighted distance, and give 0.32 eV to phonons, so the emission peaks at 0.60 eV. Of that relaxation, 0.09 eV is the correction for the cell's size, mostly for the ions' polarisation beyond it. The motion and its forces are only those within the cell. By the forces that set off that motion, the phonons' mean energy is 20 meV, and so the Huang–Rhys factor is 16. That makes the band 0.19 eV wide at half its height in the cold, and 0.31 eV at 300 K. The two states' parabolas cross 0.28 eV up, which is the classical barrier to capture without light. Any error in HSE06's gap passes into these energies. Stiff modes rule the phonons' mean energy, so the Huang–Rhys factor is a lower bound. This isn't the light of a transition within Ir's own d or f shells, which wasn't calculated. This hybrid's light, as it's calculated here, wasn't checked against measurement.", "Where Ir has a partly filled d or f shell, its levels are less sure, since its starting structures and spins come from semilocal functionals, and a hybrid too can misplace such a shell. That near the valence-band top, and at so high a charge, (+2/+1) may not lie in the gap at all, given the error of the correction for the cell's size."], "on DD-RSH-CAM": ["Our DFT code then relaxed the perfect cell and nine of the defect's structures in DD-RSH-CAM, on the same lattice but without dispersion forces. The perfect cell's atoms hardly moved. The valence-band top and the gap of 2.10 eV are DD-RSH-CAM's by our DFT code for the crystal's own cell, whose atoms were relaxed likewise, but on a k-mesh and with its symmetry kept. That hardly changed the gap. DD-RSH-CAM's share of exact exchange falls from 100% at short range to 16% at long range, which is the inverse of the crystal's electronic permittivity, and is half way between at 0.4 Å.", "At each structure's end our DFT code searched for a lower electronic state, with the net spin free. The atoms were held in that search, so it can miss a state that is lower only once they have moved. For the states that count it found none more than 0.03 eV lower.", "With r²SCAN+rVV10, VASP also relaxed the states that are stable or nearly so in a larger supercell, of 96 atoms whose images lie 14.1 Å apart, and corrected them likewise. That changed their energies by +0.03 eV at +3, +0.10 eV at +2, +0.04 eV at +1 and 0.00 eV at 0. In that cell they and the perfect crystal were last relaxed with four k-points in place of one, which by itself changed their energies by up to 0.04 eV. DD-RSH-CAM wasn't run in that cell, and its energies at those charges are given the same changes. Any other charge takes the change of the nearest one that was repeated.", "As the Fermi level rises through the gap, the defect's charge goes from +2 to +1, then 0. (+2/+1) lies 0.28 eV above the valence-band top and 1.82 eV below the conduction-band bottom. (+1/0) lies 0.72 eV above the valence-band top and 1.39 eV below the conduction-band bottom. No negative state was found to be stable in the gap (though the crossing (0/−1) lies only 0.34 eV inside the conduction band).", "Counting from the valence-band top, the study from r²SCAN+rVV10's energies, in HSE06's gap of 1.6 eV, has (+2/+1) at 0.29 eV; (+1/0) at 0.77 eV. That puts (+2/+1) 1.29 eV and (+1/0) 0.81 eV below HSE06's conduction-band bottom.", "At a charge of +1, with two unpaired electrons and 66% of the atoms' spin on one Ir, it has 4 Se at 2.41 to 2.45 Å, where Cd had 4 Se at 2.64 Å. At a charge of +2, with one unpaired electron and 58% of the atoms' spin on one Ir, it has 4 Se at 2.38 Å, where Cd had 4 Se at 2.64 Å. At a charge of 0, with three unpaired electrons and 70% of the atoms' spin on one Ir, it has 4 Se at 2.52 Å, where Cd had 4 Se at 2.64 Å.", "The defect's own relaxation in DD-RSH-CAM gained 0.06 eV at +3, 0.02 eV at +2, 0.01 eV at +1, 0.01 eV at 0, 0.04 eV at −1, 0.08 eV at −2 and 0.03 eV at −3.", "At a charge of +1 the defect can capture an electron from the conduction-band bottom, which frees 1.39 eV. The atoms then move, by 4.7 amu^½ Å in mass-weighted distance, and give 0.42 eV to phonons, so the emission peaks at 0.97 eV. Of that relaxation, 0.09 eV is the correction for the cell's size, mostly for the ions' polarisation beyond it. The motion and its forces are only those within the cell. By the forces that set off that motion, the phonons' mean energy is 22 meV, and so the Huang–Rhys factor is 20. That makes the band 0.22 eV wide at half its height in the cold, and 0.36 eV at 300 K. The two states' parabolas cross 0.55 eV up, which is the classical barrier to capture without light. Any error in DD-RSH-CAM's gap passes into these energies. Stiff modes rule the phonons' mean energy, so the Huang–Rhys factor is a lower bound. This isn't the light of a transition within Ir's own d or f shells, which wasn't calculated. This hybrid's light, as it's calculated here, wasn't checked against measurement.", "Where Ir has a partly filled d or f shell, its levels are less sure, since its starting structures and spins come from semilocal functionals, and a hybrid too can misplace such a shell. That near the valence-band top, and at so high a charge, (+2/+1) may not lie in the gap at all, given the error of the correction for the cell's size."]}, "run_times": ["HSE06 single point, with a search for lower states, in our DFT code, 2 runs (48 atoms): 324 to 807 s each on 8 vCPUs (AMD EPYC, Intel Xeon).", "HSE06 relaxation, with a search for lower states, in our DFT code, 10 runs (48 atoms): 126 to 1,632 s each on 8 vCPUs (AMD EPYC, Intel Xeon).", "HSE06 band edges of the host in our DFT code (4 atoms): 13 s on 16 vCPUs (Intel Xeon).", "HSE06 relaxation of the host's own cell in our DFT code (4 atoms): 55 s on 8 vCPUs (Intel Xeon).", "DD-RSH-CAM single point, with a search for lower states, in our DFT code, 2 runs (48 atoms): 414 to 430 s each on 8 vCPUs (AMD EPYC, Intel Xeon).", "DD-RSH-CAM relaxation, with a search for lower states, in our DFT code, 10 runs (48 atoms): 306 to 2,864 s each on 8 vCPUs (AMD EPYC, Intel Xeon).", "DD-RSH-CAM band edges of the host in our DFT code (4 atoms): 105 s on 16 vCPUs (Intel Xeon).", "DD-RSH-CAM relaxation of the host's own cell in our DFT code (4 atoms): 51 s on 8 vCPUs (Intel Xeon).", "HSE06 single point of a reference in our DFT code, 2 runs (1 to 2 atoms): 16 to 24 s each on 8 vCPUs (AMD EPYC).", "r²SCAN+rVV10 single point, with a search for lower states, in our DFT code, 4 runs (48 atoms): 122 to 231 s each on 8 vCPUs (Intel Xeon).", "r²SCAN+rVV10 single point of a reference in our DFT code, 2 runs (1 to 2 atoms): 5 to 10 s each on 8 vCPUs (AMD EPYC, Intel Xeon)."]}